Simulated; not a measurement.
{"formula": "ZnNiO2", "space_group": "R-3m", "property": "lattice thermal conductivity", "of": {"temperature_K": 600}, "method": {"name": "the phonons' Boltzmann equation with three-phonon, four-phonon and isotope scattering but none by spins, and wave-like tunnelling between branches, on forces from r²SCAN+U", "program": "The DFT code, phono3py 4.13 and FourPhonon 1.3, with our own scripts for the force constants", "known_error": "In our tests near 300 K, some in PBEsol, crystals that were too anharmonic for this method or had imaginary modes came out at 0.3 to 4 times the measured value."}, "notes": ["The crystal is taken as perfectly ordered, and any mixing of its elements on one kind of site, as in a solid solution, would usually lower the conductivity, and greatly if their masses differ widely.", "The forces are those of the antiferromagnetic state that was calculated, at 0 K. Heat that the spins carry is left out, and so is their scattering of phonons. That scattering would lower the lattice's part, above all where the spins are disordered. In our test at 300 K, MnF₂, MnO and MnTe, and NiO and Fe₂O₃ with a U, came out at 0.7 to 1.4 times their measured conductivities, but Cr₂O₃ at 3.4 times.", "Wavevectors q are in the reciprocal axes of the conventional cell.", "The remaining notes are on the crystal's structure and ground state.", "In our tests on oxides of divalent Mn or Ni, the gap in r²SCAN with a U was mostly too narrow, by up to 1.8 eV.", "r²SCAN+U can choose the wrong magnetic order, or give one to a crystal that really has none."], "caution": "Some of these results are doubtful; see the notes after them.", "structure": {"cell": {"a": 2.991, "c": 14.633}, "sites": [["Zn", "3a", 0, 0, 0], ["Ni", "3b", 0, 0, 0.5], ["O", "6c", 0, 0, 0.2488]], "relaxed_in": "r²SCAN+U (U = 2.4 eV on Ni)", "starting_structure": "a calculated one from the Alexandria database"}, "values": {"conductivity_W_per_m_K": null}, "ground_state": {"method": "r²SCAN+U", "program": "dft", "energy_above_hull_meV_per_atom": 61, "magnetic_order": "antiferromagnetic"}, "notes_on_the_results": {"notes": ["The conductivity isn't settled, since at 600 K the calculated widths of its phonons are on average 8.4% of their frequencies, and we trust this perturbation theory only up to 8%. The fitted force constants give no imaginary phonon.", "The solution itself came to 5.49 W/(m K), as a mean over directions. That and the figures below may be far off, and count as no values. In our tests, crystals that were too anharmonic mostly came out at 0.4 to 0.9 times their measured conductivities, but CuI at 4 times. The force constants were fitted to the forces in 78 randomly displaced supercells, with Born charges found by perturbation theory with PBEsol+U, on the crystal as relaxed in that, with a U of 6.2 eV on Ni.", "By direction, the solution came to 5.50 W/(m K) in the plane of a and b, and 5.48 along c.", "The heat capacity is 4.18 MJ/(m³ K). In displacements as large as classical thermal motion's, the cubic forces are 27% of the harmonic ones. The strongest bonds set that figure, which says little of a loosely held atom. Over all the modes, most of which carry little heat, the phonons' widths are on average 8.4% of their frequencies. Four-phonon collisions make 18% of the scattering of those that carry the heat.", "Half of the heat is carried by phonons below 96 cm⁻¹, and nine tenths below 265, in a spectrum that reaches 554. Half is carried by free paths of over 11 nm, in modes that hold 1.0% of the heat capacity. Half is carried by phonons that are faster than 3.4 km/s, and half by those that live longer than 2.8 ps. These medians follow whichever modes still carry the heat, so more scattering can raise them.", "By frequency, in steps of 50 cm⁻¹ from zero, the shares of the heat are 21, 31, 17, 11, 9, 4 and 3%, with 5% above 350. By branch, counted from the lowest at each wavevector, the first 6 carry 13, 33, 26, 7, 8 and 5%, and the other 6 together 8%.", "These are the 8 modes with the largest shares of the heat on this mesh of 3,249 wavevectors, each with its number of equivalent wavevectors, its frequency, speed and lifetime, and their joint share: branch 3 at q = (1/19, 0, 0), ×6, 46 cm⁻¹, 6.8 km/s, 15 ps, 4.7%; branch 3 at q = (0, 0, 1/3), ×2, 52 cm⁻¹, 6.8 km/s, 26 ps, 3.5%; branch 2 at q = (1/19, 0, 1/3), ×6, 37 cm⁻¹, 3.5 km/s, 37 ps, 3.0%; branch 2 at q = (1/19, 1/19, 0), ×6, 43 cm⁻¹, 3.6 km/s, 42 ps, 3.0%; branch 2 at q = (0, 1/19, 1/3), ×6, 37 cm⁻¹, 3.6 km/s, 34 ps, 2.9%; branch 3 at q = (0, 1/19, 1/3), ×6, 69 cm⁻¹, 6.6 km/s, 9.3 ps, 2.6%; branch 2 at q = (1/19, 1/19, 2/3), ×12, 69 cm⁻¹, 3.4 km/s, 19 ps, 2.0%; branch 2 at q = (1/19, 0, 0), ×6, 24 cm⁻¹, 3.5 km/s, 18 ps, 1.5%. The modes nearest Γ also stand for the longer waves that the mesh misses, so their shares, and those of the lowest frequencies, depend on the mesh. The four-phonon rates are sampled at random, so the lifetime and share of a mode that is scattered mostly that way can be far off.", "It would be 23% higher without four-phonon scattering, 1% higher with one isotope of each element, and the same by relaxation times, which treat every collision as resisting the flow. Tunnelling between modes gives 9% of it, or 0.49 W/(m K), which is left out of the shares of the heat above. Our own correction for the longest sound waves, which phono3py's mesh samples poorly, gives 9% of the conductivity. In grains of 100 nm, whose walls scatter every phonon, it is 4.38 W/(m K), or 80% as much. Of the heat in those grains, tunnelling aside, half is carried below 118 cm⁻¹ and nine tenths below 295, and the lowest three branches carry 65%. With the bulk crystal's tunnelling, the conductivity within such a grain is 4.48 W/(m K) along a, 4.48 along b and 4.18 along c. Tunnelling isn't calculated again for the mean values without four-phonon scattering, with one isotope of each element and in grains, but is held at 0.49 W/(m K).", "By the fitted force constants, the lowest optical mode at Γ is 155 cm⁻¹, moving the atoms mostly perpendicular to c, with 56% of its kinetic energy on Zn and 38% on Ni; and the lowest mode of the waves that double the cell, at q = (0, 0, 3/2), is 106 cm⁻¹, moving the atoms mostly perpendicular to c, with 74% of its kinetic energy on Ni and 26% on O.", "At 600 K its phonons are strongly damped. Heat then also shifts their frequencies, which is left out, and can change the value by a third or more.", "A separate calculation of its harmonic spectrum, by frozen waves, found no imaginary mode at its own wavevectors."]}, "run_times": {"this_property": ["Drawing of randomly displaced supercells: 1 s on 4 vCPUs (AMD EPYC).", "r²SCAN+U single point, 71 runs (spin-polarised): from 9 s (24 atoms, 16 k-points) to 3.6 min (40 atoms, 24 k-points) on 4 vCPUs, summing to 43 min.", "r²SCAN+U single point, 11 runs (spin-polarised): from 10 s (32 atoms, 16 k-points) to 31 s (40 atoms, 24 k-points) on 16 vCPUs (AMD EPYC), summing to 3.1 min.", "PBEsol+U single point, 2 runs (8 atoms, spin-polarised): 6 s (128 k-points) and 11 s (675 k-points) on 4 vCPUs (AMD EPYC).", "PBEsol+U relaxation (8 atoms, 128 k-points, spin-polarised, 5 steps): 9 s on 4 vCPUs (AMD EPYC).", "PBEsol+U single point with band energies, 2 runs (8 atoms, 675 k-points, spin-polarised): 12 s (bands at 17 k-points) and 13 s (bands at 89 k-points) on 4 vCPUs (AMD EPYC).", "PBEsol+U DFPT permittivity and Born charges with their ground state (8 atoms, 196 k-points, 448-point k-mesh for the field's response in a reduced basis, 3,360-point k-mesh for the sum of the electric susceptibility, spin-polarised): 3.5 min on 16 vCPUs (AMD EPYC).", "phono3py and FourPhonon, phonon Boltzmann transport with three-phonon scattering and randomly sampled four-phonon processes, after a fit of force constants to given forces (4 atoms, 3,249 three-phonon q-points): 2.2 min on 16 vCPUs (Intel Xeon).", "Together these used 5.2 vCPU-hours."]}}